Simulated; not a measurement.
{"material": "amorphous Nb₃₆Ti₃₆Ta₂₈ oxide", "family": "optical oxide films and glasses", "design": {"base": "Ta", "second": "Nb", "second_percent": 36, "third": "Ti", "third_percent": 36, "fourth": null, "fourth_percent": 0}, "nominal_atomic_percent": {"Nb": 10.84, "O": 69.88, "Ta": 8.43, "Ti": 10.84}, "method": "One cell of this glass, which learned potentials quenched from the melt and DFT then relaxed. One cell's values scatter about the glass's. Springs kept the hot anions from pairing. So fast a quench leaves more disorder than a real glass has, and the composition may really crystallise or unmix. VASP then calculated the cells in r²SCAN+rVV10 at one k-point, without spin. A learned potential proposes how the ions follow a strain or a field, and directions in which it slides are pinned. That can leave one cell's modulus a fifth too high. The moduli are Voigt's averages, an upper bound. Neighbours are counted within 1.32 times the cation's usual distance to its three nearest anions, and their means are over the cations. The mean bond length averages each kind of bond's median. The formation energy is from the elements' crystals and molecules, with no correction. The electrons' responses are plain r²SCAN's. The spectrum is of independent electrons on a finer mesh, with the empty bands raised by HSE06's shift. Tauc's line is fitted where α is 30,000 to 200,000 per cm, and no gap is given where it ends well below the cells' lowest transitions. The index is at 633 nm, from ε∞ in a finite field, with that spectrum's dispersion.", "check_against_measurements": {"summary": "Against measurements on dense films and bulk glasses of oxides and oxynitrides, this method's mean error, and its root-mean-square error in a change, were: density 1% low and 5% (45 cases); Young's modulus 18% low and 21% (29 cases); index 1% high and 3% (34 cases); dielectric constant κ 3% low and 37% (76 cases); Tauc gap 13% low and 23% (31 cases, and 1 with no value). Over amorphous materials of all sorts, they were 1% high and 2% for 50 bond lengths, and 1% high and 13% for 53 coordination numbers. No formation energy or thermal conductivity was compared.", "properties": {"density": {"bar": "met", "least_change_taken_as_resolved": "12%"}, "Young's modulus": {"bar": "missed, with an error in a change of 21% (23% among films), against a bar of 11% and 64% for predicting no change", "least_change_taken_as_resolved": "26%"}, "refractive index": {"bar": "missed, with an error in a change of 4.1% among films, against a bar of 3.5% and 19% for predicting no change", "least_change_taken_as_resolved": "7%"}, "dielectric constant κ": {"bar": "missed, with an error in a change of 37% (45% among films), against a bar of 15% and 90% for predicting no change", "least_change_taken_as_resolved": "57%"}, "Tauc gap": {"bar": "missed, with an error in a change of 23%, against a bar of 9% and 39% for predicting no change", "least_change_taken_as_resolved": "26%"}, "mean bond length": {"bar": "missed, with an error in a change of 2.7% among films, against a bar of 2% and 22% for predicting no change", "least_change_taken_as_resolved": "4%"}, "mean coordination number": {"bar": "missed, with an error in a change of 13% (15% among films), against a bar of 10% and 69% for predicting no change", "least_change_taken_as_resolved": "17%"}}}, "atoms_in_the_cell": {"Nb": 11, "O": 72, "Ta": 9, "Ti": 11}, "density_g_per_cm3": 5.221, "youngs_modulus_gpa": 80.978, "mean_coordination": 5.677, "mean_bond_length_angstrom": 1.957, "formation_energy_ev_per_atom": -3.028, "static_dielectric_constant": 21.564, "refractive_index": 2.218, "tauc_gap_ev": 4.066, "bulk_modulus_gpa": 62.545, "shear_modulus_gpa": 31.528, "electronic_dielectric_constant": 4.665, "hse06_gap_between_levels_at_gamma_ev": 4.24, "failures": [], "structure_from_the_learned_potential": {"cubic_cell_side_angstrom": 11.197, "positions_angstrom": {"Nb": [[2.561, 7.518, 7.302], [9.335, 0.453, 9.109], [5.059, 9.94, 7.023], [5.864, 6.148, 0.415], [7.478, 9.393, 4.853], [10.104, 0.851, 5.798], [7.902, 6.862, 6.623], [10.838, 6.097, 2.697], [6.296, 5.023, 3.462], [1.395, 6.726, 10.265], [6.803, 2.048, 7.032]], "O": [[10.779, 9.872, 1.58], [0.13, 4.007, 8.109], [9.073, 8.149, 11.152], [2.821, 8.088, 5.321], [1.643, 10.987, 8.999], [1.985, 10.911, 2.483], [6.186, 3.23, 8.38], [10.327, 4.777, 3.868], [3.39, 1.142, 10.512], [10.427, 10.442, 10.07], [2.561, 5.533, 11.017], [8.524, 10.788, 5.28], [1.292, 1.09, 0.555], [4.314, 8.152, 7.274], [6.686, 6.571, 2.272], [5.86, 4.438, 10.496], [10.827, 11.153, 4.215], [8.72, 2.178, 9.859], [0.816, 0.722, 6.249], [2.814, 9.499, 0.352], [6.296, 8.215, 0.345], [3.712, 4.732, 8.06], [10.37, 3.455, 0.499], [8.515, 1.184, 7.346], [5.009, 10.447, 0.247], [8.681, 4.545, 9.509], [10.932, 1.669, 9.258], [7.748, 6.103, 0.036], [9.441, 0.901, 1.84], [1.981, 3.245, 5.888], [6.024, 0.25, 7.973], [5.655, 10.091, 5.176], [10.31, 2.703, 6.172], [3.237, 1.275, 4.659], [0.437, 2.19, 2.698], [8.728, 7.129, 8.317], [6.108, 1.594, 10.505], [5.613, 1.553, 5.708], [6.443, 6.04, 4.893], [6.898, 8.639, 6.687], [0.993, 4.986, 1.842], [6.425, 5.83, 7.385], [2.871, 3.4, 1.512], [9.025, 5.416, 6.144], [7.578, 3.047, 1.078], [7.605, 3.308, 6.011], [2.446, 2.346, 8.107], [5.088, 4.85, 1.675], [7.821, 10.777, 9.884], [5.059, 3.505, 3.843], [10.803, 5.662, 10.156], [2.157, 5.827, 6.145], [1.248, 3.278, 10.355], [1.551, 6.115, 8.387], [9.288, 6.93, 2.209], [0.596, 7.218, 3.794], [6.715, 1.132, 3.193], [8.602, 7.857, 5.122], [0.556, 7.393, 0.721], [4.157, 7.102, 0.838], [3.575, 10.987, 6.866], [5.097, 9.511, 9.157], [7.858, 4.005, 3.477], [4.294, 0.981, 2.188], [10.216, 10.73, 7.536], [3.25, 5.928, 3.246], [5.235, 6.678, 9.739], [2.882, 7.889, 9.505], [9.166, 2.018, 4.276], [0.267, 8.331, 9.598], [1.248, 8.781, 7.226], [7.57, 9.123, 2.895]], "Ta": [[4.893, 1.669, 3.873], [10.381, 3.532, 9.778], [1.871, 4.192, 7.464], [0.178, 0.247, 2.476], [3.159, 0.113, 0.946], [4.36, 8.637, 10.766], [0.993, 3.106, 1.168], [5.396, 5.065, 8.679], [8.218, 2.023, 2.602]], "Ti": [[7.797, 7.951, 1.528], [1.807, 1.521, 9.713], [7.153, 3.012, 10.545], [3.21, 5.182, 1.582], [9.26, 3.85, 5.182], [2.436, 1.375, 6.314], [2.227, 6.701, 4.507], [6.035, 11.069, 9.903], [10.694, 8.878, 0.103], [9.063, 6.341, 9.938], [0.415, 9.855, 8.495]]}}, "structure_relaxed_by_dft": {"cubic_cell_side_angstrom": 11.125, "positions_angstrom": {"Nb": [[2.549, 7.422, 7.226], [9.271, 0.431, 9.087], [5.046, 9.856, 6.982], [5.842, 6.087, 0.426], [7.395, 9.424, 4.782], [10.04, 0.882, 5.783], [7.885, 6.859, 6.514], [10.8, 6.129, 2.59], [6.2, 5.028, 3.486], [1.383, 6.642, 10.175], [6.78, 2.056, 6.991]], "O": [[10.658, 9.765, 1.599], [0.096, 3.915, 8.081], [8.972, 8.1, 11.027], [2.861, 8.02, 5.265], [1.639, 10.896, 8.902], [1.963, 10.742, 2.49], [6.099, 3.227, 8.31], [10.267, 4.776, 3.745], [3.389, 1.056, 10.423], [10.381, 10.342, 10.027], [2.54, 5.455, 10.949], [8.391, 10.838, 5.28], [1.301, 1.059, 0.571], [4.302, 8.065, 7.232], [6.617, 6.562, 2.286], [5.768, 4.427, 10.407], [10.72, 11.045, 4.21], [8.667, 2.159, 9.85], [0.798, 0.7, 6.247], [2.742, 9.37, 0.315], [6.24, 8.16, 0.332], [3.668, 4.815, 7.857], [10.328, 3.482, 0.582], [8.526, 1.251, 7.351], [4.962, 10.331, 0.288], [8.573, 4.502, 9.456], [10.869, 1.623, 9.263], [7.71, 6.042, 0.075], [9.41, 0.927, 1.797], [1.965, 3.193, 5.805], [6.028, 0.24, 7.929], [5.561, 10.057, 5.092], [10.299, 2.732, 6.081], [3.203, 1.218, 4.612], [0.509, 2.148, 2.747], [8.71, 7.126, 8.23], [6.041, 1.6, 10.438], [5.584, 1.551, 5.684], [6.439, 6.074, 4.91], [6.84, 8.641, 6.623], [1.121, 4.944, 1.932], [6.452, 5.83, 7.384], [2.933, 3.348, 1.474], [9.032, 5.445, 6.055], [7.515, 3.085, 1.055], [7.591, 3.32, 5.983], [2.455, 2.351, 8.063], [5.103, 4.776, 1.67], [7.759, 10.704, 9.881], [5.002, 3.471, 3.857], [10.694, 5.595, 10.081], [2.014, 5.793, 6.043], [1.246, 3.238, 10.325], [1.487, 6.027, 8.32], [9.217, 6.978, 2.216], [0.621, 7.222, 3.704], [6.697, 1.104, 3.15], [8.564, 7.911, 5.049], [0.486, 7.237, 0.745], [4.107, 7.013, 0.875], [3.553, 10.908, 6.84], [5.032, 9.464, 9.105], [7.77, 4.019, 3.451], [4.262, 0.945, 2.166], [10.117, 10.611, 7.504], [3.417, 5.864, 3.31], [5.177, 6.671, 9.697], [2.843, 7.787, 9.419], [9.116, 2.032, 4.228], [0.26, 8.229, 9.555], [1.226, 8.668, 7.158], [7.474, 9.159, 2.84]], "Ta": [[4.871, 1.627, 3.846], [10.294, 3.495, 9.771], [1.82, 4.144, 7.384], [0.173, 0.22, 2.482], [3.129, 0.04, 0.95], [4.332, 8.533, 10.69], [1.041, 3.08, 1.213], [5.334, 5.074, 8.593], [8.172, 2.046, 2.561]], "Ti": [[7.733, 7.942, 1.529], [1.808, 1.489, 9.66], [7.085, 3.029, 10.462], [3.205, 5.146, 1.607], [9.232, 3.871, 5.076], [2.433, 1.344, 6.268], [2.243, 6.658, 4.428], [5.971, 11.005, 9.865], [10.6, 8.791, 0.115], [8.986, 6.315, 9.843], [0.412, 9.753, 8.43]]}}, "run_times": ["melt and quench on the learned potential PET-MAD-S 1.6, 6 runs (96 to 103 atoms): 4,883 to 11,215 s each on 4 vCPUs (AMD EPYC, Intel Xeon).", "r²SCAN+rVV10 relaxation in VASP, 6 runs (96 to 103 atoms): 666 to 1,771 s each on 16 vCPUs (AMD EPYC, Intel Xeon).", "r²SCAN response to a field in VASP, 4 runs (96 to 103 atoms): 1,650 to 4,510 s each on 16 vCPUs (AMD EPYC, Intel Xeon).", "r²SCAN+rVV10 force constants in VASP, 4 runs (96 to 103 atoms): 596 to 1,116 s each on 16 vCPUs (AMD EPYC, Intel Xeon).", "r²SCAN+rVV10 elastic constants in VASP, 6 runs (96 to 103 atoms): 1,048 to 2,642 s each on 16 vCPUs (AMD EPYC, Intel Xeon).", "HSE06 levels in VASP, 4 runs (96 to 103 atoms): 203 to 371 s each on 16 vCPUs (AMD EPYC, Intel Xeon).", "r²SCAN optical spectrum in VASP, 4 runs (96 to 103 atoms): 576 to 1,287 s each on 16 vCPUs (AMD EPYC, Intel Xeon).", "r²SCAN response to a field in VASP (again, by damped steps, as the Born charges had missed their sum rule) (103 atoms): 5,906 s on 16 vCPUs (AMD EPYC)."]}